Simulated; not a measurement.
{"formula": "NaAcOCl2", "space_group": "P4/nmm", "property": "relaxed structure and formation energy", "method": {"name": "r²SCAN", "program": "dft", "known_error": "On oxides and halides in our tests, it missed measured formation enthalpies by 0.07 eV per atom and volumes by 1% on average."}, "notes": ["A learned potential took the relaxation's first steps, and DFT finished it. No distortion of lower symmetry was looked for, except any that an order of spins or orbitals brings, so the crystal may be unstable against one.", "The values with spin–orbit coupling rest on a further run, with no atom moved. All the others leave it out.", "The hull is built from a list of measured and predicted phases of these elements, in the same method. Most of those were relaxed by a learned potential and then loosely by DFT, which in a few left the potential's cell as it was.", "A label such as Cl1 counts that element's sites, in the structure's order.", "The formation energy is relative to bcc Na, fcc Ac, O₂ molecules and Cl₂ molecules.", "Our list of phases has no other structure of this formula, so none was compared.", "Actinium has no stable isotope, so this crystal is radioactive.", "The gap in r²SCAN is typically 20 to 30% too narrow, by our tests."], "structure": {"origin_choice": 2, "cell": {"a": 4.17, "c": 13.102}, "sites": [["Na", "2c", 0.25, 0.25, 0.4047], ["Ac", "2c", 0.25, 0.25, 0.9002], ["O", "2a", 0.75, 0.25, 0], ["Cl", "2c", 0.25, 0.25, 0.2012], ["Cl", "2c", 0.25, 0.25, 0.6127]], "relaxed_in": "r²SCAN", "before_relaxation": {"source": "a calculated one from the Alexandria database", "space_group": "P4/nmm", "origin_choice": 2, "cell": {"a": 4.184, "c": 13.343}, "sites": [["Na", "2c", 0.25, 0.25, 0.4042], ["Ac", "2c", 0.25, 0.25, 0.9019], ["O", "2a", 0.75, 0.25, 0], ["Cl", "2c", 0.25, 0.25, 0.1996], ["Cl", "2c", 0.25, 0.25, 0.6113]]}}, "values": {"formation_energy_eV_per_atom": -2.915, "energy_above_hull_meV_per_atom": 36, "cohesive_energy_eV_per_atom": 4.92, "band_gap_eV": 4.96, "gap_is_direct": false, "least_direct_gap_eV": 5.05, "density_g_per_cm3": 4.91, "volume_Å3_per_atom": 22.78, "magnetic_order": "none", "formation_energy_with_spin_orbit_eV_per_atom": -2.911, "band_gap_with_spin_orbit_eV": 4.95, "least_direct_gap_with_spin_orbit_eV": 4.96, "dimensions_of_bonding": 3, "is_polar": false, "nearest_neighbours_Å": {"Ac–O": 2.46, "Na–Cl": 2.67}, "neighbours": {"Na": "6 Cl (1 at 2.67, 1 at 2.72 and 4 at 2.96 Å) [NaCl₆ octahedron, uneven bonds, angles 86 to 94°]", "Ac": "4 O at 2.46 Å and 5 Cl (4 at 3.23 and 1 at 3.77 Å) [1 more Cl at 3.94 Å]", "O": "4 Ac at 2.46 Å", "Cl1": "1 Na at 2.67 Å and 4 Ac at 3.23 Å", "Cl2": "5 Na (1 at 2.72 and 4 at 2.96 Å) and 1 Ac at 3.77 Å"}, "shortest_distances_of_other_pairs_Å": {"Na–Na": 3.86, "Ac–Ac": 3.94}, "lowest_mixture_of_other_formulas": [{"formula": "AcOCl", "space_group": "P4/nmm", "share_of_atoms": 0.6, "formation_energy_eV_per_atom": -3.519, "structure_is_from": "the Materials Project"}, {"formula": "NaCl", "space_group": "Fm-3m", "share_of_atoms": 0.4, "formation_energy_eV_per_atom": -2.098, "structure_is_from": "the Materials Project"}], "energy_above_that_mixture_meV_per_atom": 36}, "notes_on_the_results": {"notes": ["Through its 6 Cl, Na shares edges with 8 Na and 4 Ac, and corners with 4 Na (Na–Cl–Na 171°) and 1 Ac. Through its 4 O and 5 Cl, Ac shares faces with 4 Ac, edges with 4 Na and 4 Ac, and corners with 1 Na and 4 Ac.", "No moments survive from a start with parallel spins.", "The band gap is indirect, from a point near k = (0.27, 0.27, 0.08) to Γ. The least direct gap lies at Γ. Here k is in the reciprocal axes of the conventional cell."]}, "run_times": {"relaxation_and_ground_state": ["The learned potential PET-MAD, first guess at the structure, which DFT may not use (10 atoms): 9 s on 4 vCPUs (Intel Xeon).", "r²SCAN single point, 3 runs (10 atoms): from 7 s (32 k-points) to 28 s (36 k-points, spin-polarised) on 4 vCPUs (Intel Xeon), summing to 53 s.", "r²SCAN relaxation (10 atoms, 36 k-points, 7 steps): 40 s on 4 vCPUs (Intel Xeon).", "r²SCAN single point with band energies, 6 runs (10 atoms, 36 k-points): from 7 s (bands at 6 k-points) to 16 s (bands at 41 k-points) on 4 vCPUs (Intel Xeon), summing to 54 s.", "r²SCAN+SOC single point with band energies (10 atoms, 32 k-points, bands at 12 k-points): 26 s on 16 vCPUs (Intel Xeon).", "Together these used 17 vCPU-minutes."]}}